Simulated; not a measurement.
{"formula": "K3Ag3Ta2S8", "space_group": "C2/c", "property": "spin–orbit splittings at the band edges", "method": {"name": "r²SCAN with spin–orbit coupling", "program": "dft", "known_error": "In our tests on 11 semiconductors with no atom heavier than tellurium, r²SCAN's split-off energies were typically 5% under the measured ones (in Carrier and Wei, arXiv:cond-mat/0403409), while its gaps are usually too narrow, and its spin splittings have had only one test against measurement (Sakano et al., arXiv:1205.3005)."}, "notes": ["The bands, and so the gap, were made self-consistent with spin–orbit coupling, with no atom moved.", "The crystal has an inversion, which with time reversal keeps every level twofold, so no band's spins are split.", "Coordinates of k are in the reciprocal axes of the conventional cell.", "The remaining notes are on the crystal's structure and ground state.", "r²SCAN+rVV10 puts Cu's and Ag's filled d levels too high, so such a compound's gap is typically 0.6 to 1.1 eV too narrow, and can close."], "caution": "The crystal's structure or ground state is in some doubt; see the notes after the results.", "structure": {"cell": {"a": 24.344, "b": 5.942, "c": 13.573, "beta": 118.58}, "sites": [["K", "4a", 0, 0, 0], ["K", "8f", 0.1963, 0.4019, 0.1124], ["Ag", "4e", 0, 0.6644, 0.25], ["Ag", "8f", 0.1309, 0.182, 0.2993], ["Ta", "8f", 0.1294, 0.3166, 0.7825], ["S", "8f", 0.051, 0.4582, 0.1521], ["S", "8f", 0.0961, 0.1152, 0.8904], ["S", "8f", 0.1598, 0.088, 0.6826], ["S", "8f", 0.2142, 0.4766, 0.3992]], "relaxed_in": "r²SCAN+rVV10", "starting_structure": "a measured one from the Crystallography Open Database"}, "values": {"r²SCAN_gap_without_the_coupling_eV": 2.55, "r²SCAN_gap_with_the_coupling_eV": 2.52, "valence_top_at": "near k = (0, 0.5, 0)", "conduction_bottom_at": "near k = (0.03, 0.44, 0)", "valence_spin_splitting_meV": 0, "valence_spin_splitting_coefficient_α_eV_Å": 0, "conduction_spin_splitting_meV": 0, "conduction_spin_splitting_coefficient_α_eV_Å": 0}, "ground_state": {"method": "r²SCAN+rVV10", "program": "dft", "energy_above_hull_meV_per_atom": 0, "magnetic_order": "none"}, "notes_on_the_results": {"notes": ["Without the coupling, neither edge is a threefold level that lies clear of the other bands, so no split-off energy is given.", "The remaining notes are on the crystal's structure and ground state.", "Its volume ends 6% larger and its cell's b ends 6% longer than in the measured structure from which it began, which is beyond the usual error."]}, "run_times": {"this_property": ["r²SCAN single point (32 atoms, 16 k-points): 23 s on 4 vCPUs (AMD EPYC).", "r²SCAN single point (32 atoms, 60 k-points): 12 s on 16 vCPUs (AMD EPYC).", "r²SCAN single point with band energies, 2 runs (32 atoms, 16 k-points): 30 s (bands at 49 k-points) and 44 s (bands at 60 k-points) on 16 vCPUs (AMD EPYC).", "r²SCAN+SOC single point with band energies (32 atoms, 16 k-points, with a search for the band edges over many further k-points): 54 s on 16 vCPUs (AMD EPYC).", "Together these used 39 vCPU-minutes."]}}